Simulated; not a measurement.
{"material": "amorphous Fe₅₆Ni₂₀Nb₁₆Co₈", "nominal_atomic_percent": {"Co": 8.0, "Fe": 56.0, "Nb": 16.0, "Ni": 20.0}, "how_its_cells_were_made": "The learned potential PET-OMat-S 1.0 cooled 4 melts of about 100 atoms (starting temperature 1600 to 2000 K) at 14 to 46 K/ps, with its pressure corrected to DFT's, to 45% of their starting temperature, and then to 300 K in a few ps. VASP, in r²SCAN at one k-point, with collinear spin from a ferromagnetic start, then relaxed each glass's atoms and volume at 0 K. So fast a quench leaves more disorder than a real glass has, and the composition may really crystallise or unmix.", "cell": "Number 1 of 4. One cell's values scatter about the glass's.", "atoms_in_the_cell": {"Co": 8, "Fe": 56, "Nb": 16, "Ni": 20}, "structure": {"method": "A learned potential's quench, relaxed in r²SCAN by VASP.", "cubic_cell_side_angstrom": 10.798, "positions_angstrom": {"Co": [[6.65, 9.76, 2.45], [10.59, 9.33, 0.73], [4.73, 3.23, 1.55], [3.7, 5.4, 7.05], [0.38, 6.87, 5.24], [3.5, 7.9, 0.46], [2.36, 10.03, 0.56], [3.27, 3.77, 5.26]], "Fe": [[8.52, 5.01, 9.56], [7.9, 2.98, 5.64], [6.5, 4.16, 0.14], [7.84, 4.89, 7.21], [3.68, 6.9, 2.78], [6.07, 1.78, 10.66], [8.42, 9.45, 4.47], [5.33, 7.63, 9.85], [1.01, 4.24, 4.51], [5.72, 4.16, 6.35], [7.19, 2.94, 2.1], [4.26, 10.11, 6.67], [5.5, 1.02, 2.07], [3.13, 4.53, 2.95], [9.62, 8.73, 9.37], [8.66, 4.63, 1.48], [7.52, 7.21, 8.82], [2.66, 6.21, 5.11], [2.42, 4.53, 9.26], [6.12, 9.24, 8.32], [2.7, 10.46, 4.82], [6.81, 7.02, 6.43], [4.3, 5.57, 0.44], [8.33, 9.0, 7.07], [1.58, 3.39, 7.03], [9.66, 0.43, 10.52], [1.25, 8.04, 10.24], [2.9, 6.8, 8.94], [4.63, 7.62, 7.21], [5.09, 0.18, 4.33], [6.45, 9.75, 5.87], [9.57, 1.96, 1.78], [6.42, 2.95, 8.49], [1.9, 8.38, 4.08], [1.89, 5.81, 0.63], [8.4, 2.66, 10.37], [0.95, 10.4, 9.51], [10.31, 4.18, 8.09], [3.93, 3.12, 7.68], [1.05, 1.24, 0.53], [9.89, 4.72, 5.8], [4.34, 3.27, 10.02], [1.26, 6.24, 3.05], [2.45, 3.37, 0.88], [3.64, 1.15, 0.43], [4.91, 5.71, 4.72], [10.36, 2.07, 6.27], [4.21, 8.41, 4.9], [9.79, 5.77, 3.49], [1.59, 8.13, 1.78], [3.81, 1.6, 5.83], [1.48, 1.74, 4.9], [0.34, 6.07, 9.33], [8.12, 7.39, 2.34], [3.22, 1.62, 3.02], [9.1, 10.09, 2.29]], "Nb": [[9.64, 6.81, 7.4], [10.76, 9.66, 5.6], [4.71, 0.86, 8.63], [5.34, 3.03, 4.03], [7.56, 1.06, 3.83], [7.53, 5.06, 4.3], [7.66, 8.97, 0.16], [10.0, 6.74, 0.75], [0.99, 10.56, 2.81], [7.66, 0.34, 8.85], [5.54, 5.37, 8.76], [0.03, 3.65, 10.54], [3.96, 9.58, 2.49], [6.26, 7.77, 3.91], [3.34, 9.31, 9.01], [1.83, 0.55, 7.27]], "Ni": [[8.61, 2.51, 7.84], [7.67, 0.66, 1.01], [7.18, 6.35, 0.31], [10.34, 8.2, 3.19], [8.48, 0.54, 6.21], [9.5, 3.29, 3.76], [8.8, 7.25, 5.03], [6.13, 1.46, 6.37], [5.84, 5.39, 2.39], [0.96, 2.38, 2.73], [0.25, 4.41, 2.04], [1.31, 5.81, 7.17], [10.02, 0.89, 4.12], [5.64, 7.77, 1.45], [10.08, 10.52, 7.85], [5.25, 10.02, 0.07], [0.75, 8.4, 7.98], [2.27, 2.06, 9.37], [2.36, 8.39, 6.43], [10.74, 1.82, 8.77]]}}, "density": {"method": "The volume that VASP's r²SCAN gave after the learned potential's quench.", "known_error": "Against 31 measured amorphous metals it was 3% high on average, and its root-mean-square error in a change was 9%.", "g_per_cm3": 8.26}}